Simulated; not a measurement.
{"formula": "TeSe2", "space_group": "P2_1", "property": "orbital make-up of the electronic states", "method": {"name": "r²SCAN+rVV10, with Löwdin's projections of the states", "program": "our DFT code", "known_error": "In our tests on 61 crystals, our DFT code and VASP agreed within 0.05 eV on a centre and 1 point on a share nine times in ten, but another choice of orbitals often changes a share by 10 to 60% of itself, and typically moves a centre by 0.1 eV, or by 0.3 for an early metal's d and 0.7 for a metal's p."}, "notes": ["Our DFT code projects the states on free atoms' orbitals, made orthogonal by Löwdin's method, and our own script averages over energy, so counts and shares are approximate.", "A shell's centre is the mean energy of the middle 80% of its filled states, over all its element's atoms, and its marks are the means around their 10% and 90% points. Its count includes its share of the bonds, so a formally empty shell has one too.", "Energies are from the valence-band top, and states are counted down to −17 eV. A shell may have gaps between its marks, so its centre is a mean and needn't be a level. Weight in a distant band can pull a mark far out, and the centre too.", "The shares of the highest filled and the lowest empty state are means over any states that are degenerate with them. Those within 0.3 eV can differ, since a flatter band nearby can outweigh that state.", "The rest of the states lies in shells that aren't named, such as most elements' outer s, or in no orbital, as between the atoms.", "These states are calculated without spin–orbit coupling, which would split Se 4p and Te 5p.", "The remaining notes are on the crystal's structure and ground state.", "Without spin–orbit coupling, a narrow gap in r²SCAN+rVV10 of a compound of Sb, Te, Hg or Tl can be too wide as well as too narrow."], "values": {"filled_shells": {"Te 5s": {"electrons_per_atom": 1.9, "centre_eV": -11.01, "lower_mark_eV": -14.1, "upper_mark_eV": -5.5}, "Te 5p": {"electrons_per_atom": 3.8, "centre_eV": -3.0, "lower_mark_eV": -7.1, "upper_mark_eV": -0.8}, "Se 4p": {"electrons_per_atom": 4.2, "centre_eV": -3.35, "lower_mark_eV": -7.0, "upper_mark_eV": -1.0}}, "shares_within_0.3_eV_of_the_valence_band_top_percent": {"Se 4p": 71, "Te 5p": 22, "Te 5s": 3, "the rest": 4}, "shares_within_0.3_eV_of_the_conduction_band_bottom_percent": {"Se 4p": 54, "Te 5p": 33, "Te 5s": 1, "the rest": 12}, "shares_of_the_highest_filled_state_percent": {"Se 4p": 73, "Te 5p": 20, "Te 5s": 4, "the rest": 3}, "shares_of_the_lowest_empty_state_percent": {"Se 4p": 51, "Te 5p": 34, "the rest": 15}}, "structure": {"cell": {"a": 5.245, "b": 4.15, "c": 8.799, "beta": 102.66}, "sites": [["Te", "2a", 0.0989, 0, 0.2296], ["Se", "2a", 0.2839, 0.8975, 0.8781], ["Se", "2a", 0.489, 0.391, 0.331]], "relaxed_in": "r²SCAN+rVV10", "starting_structure": "a calculated one from the Alexandria database"}, "ground_state": {"method": "r²SCAN+rVV10", "program": "our DFT code", "energy_above_hull_meV_per_atom": 28, "magnetic_order": "none"}, "notes_on_the_results": {"notes": ["The remaining notes are on the crystal's structure and ground state.", "The crystal lies 28 meV per atom above another structure of this formula, one from the Materials Project in space group C2."]}, "run_times": {"this_property": ["Our DFT code, r²SCAN+rVV10 single point with density of states (6 atoms, 90 k-points, 1,078-point k-mesh for the density of states): 28 s on 16 vCPUs (AMD EPYC)."]}}